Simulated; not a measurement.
{"formula": "Ag2In2SeS3", "space_group": "C2", "property": "point defect", "of": {"defect": "N on S's site", "site": ["S", "2b", 0, 0.2502, 0.5]}, "method": {"name": "DD-RSH-CAM supercell at one k-point, with the atoms held where r²SCAN+rVV10 left them after a search in PBEsol, and corrected for its size", "program": "VASP 6.6.1, with our DFT code for the band gap and the permittivities, and pydefect 0.10.1 for the correction", "known_error": "Four deep acceptors' levels were 0.4 to 1.2 eV deeper than measured."}, "notes": ["Charges from +1 to −1 were calculated, in a supercell of 48 atoms whose images lie 10.9 Å apart. There, at one mean-value k-point, away from Γ, VASP relaxed eleven defect structures with PBEsol, and then, with r²SCAN+rVV10, the best at each charge that the defect held. A relaxation stops, often at its first step in the second functional, once it is predicted to gain under 4 meV more in the first or 8 meV in the second, and that gain is counted. One that runs out of steps may have up to 50 meV left. The size correction (after Kumagai and Oba) uses a static permittivity of 9.8 to 10.5 by axis. Of two sites it is on the one that is lowest at a charge of −1, by 0.02 eV in PBEsol. Its other charges were started only there, and on another site its levels may differ.", "Only the nearest neighbours are listed, so longer bonds may be left out.", "The remaining notes are on the crystal's structure and ground state.", "r²SCAN+rVV10 puts Cu's and Ag's filled d levels too high, so such a compound's gap is typically 0.6 to 1.1 eV too narrow, and can close."], "structure": {"cell": {"a": 12.827, "b": 5.879, "c": 5.974, "beta": 117.4}, "sites": [["Ag", "4c", 0.1346, 0, 0.8647], ["In", "4c", 0.1251, 0.4866, 0.377], ["Se", "2a", 0, 0.7459, 0], ["S", "2b", 0, 0.2502, 0.5], ["S", "4c", 0.2479, 0.2338, 0.2631]], "relaxed_in": "r²SCAN+rVV10", "starting_structure": "a calculated one from the Open Quantum Materials Database"}, "values": {"host_band_gap_eV": 1.78, "stable_charges": [0, -1], "transition_levels": [{"charges": "0/-1", "above_valence_band_eV": 0.8, "below_conduction_band_eV": 0.98}]}, "ground_state": {"method": "r²SCAN+rVV10", "program": "our DFT code", "energy_above_hull_meV_per_atom": 7, "magnetic_order": "none"}, "notes_on_the_results": {"notes": ["VASP then ran DD-RSH-CAM on three of the defect's structures and on the perfect cell, with the atoms held. Those are the states that were stable in r²SCAN or might become so, and the hybrid hasn't tested any other charge. The valence-band top is the perfect cell's highest level, moved by r²SCAN's step from its k-point to the true top, and the gap of 1.8 eV is DD-RSH-CAM's by our DFT code. DD-RSH-CAM's share of exact exchange falls from 100% at short range to 14% at long range, which is the inverse of the crystal's electronic permittivity, and is half way between at 0.4 Å.", "As the Fermi level rises through the gap, the defect's charge goes from 0 to −1. (0/−1) lies 0.80 eV above the valence-band top and 0.98 eV below the conduction-band bottom. No positive state was found to be stable in the gap.", "Counting from the valence-band top, the study from r²SCAN+rVV10's energies, in HSE06's gap of 1.3 eV, has (0/−1) at 0.57 eV. That puts (0/−1) 0.77 eV below HSE06's conduction-band bottom.", "At a charge of −1, it has 2 In at 2.08 Å and 2 Ag at 2.21 Å, where S had 2 In at 2.48 Å and 2 Ag at 2.54 Å. At a charge of 0, with one unpaired electron and 61% of the atoms' spin on one N, it has 2 In at 2.12 Å and 2 Ag at 2.19 Å, where S had 2 In at 2.48 Å and 2 Ag at 2.54 Å, and lies 0.3 Å off the site."]}, "run_times": {"this_property": ["Our DFT code, r²SCAN DFPT permittivity and Born charges with their ground state (8 atoms, 200 k-points, further k-points of its own for the field's response): 87 s on 16 vCPUs (AMD EPYC).", "Our DFT code, RPA@r²SCAN dielectric matrix at one q-point with its ground state (8 atoms, 4 k-points, 834 empty bands, 150 eV screening cutoff): 19 s on 16 vCPUs (AMD EPYC).", "Our DFT code, DD-RSH-CAM single point (8 atoms, 75 k-points): 96 s on 16 vCPUs (AMD EPYC).", "Our DFT code, DD-RSH-CAM's screened stand-in single point with band energies (8 atoms, 75 k-points, bands at 1 k-point): 1.9 min on 16 vCPUs (AMD EPYC).", "Our DFT code, r²SCAN single point, 2 runs (8 atoms): 11 s (48 k-points) and 28 s (200 k-points) on 4 vCPUs (AMD EPYC).", "Our DFT code, r²SCAN single point with band energies (8 atoms, 128 k-points, bands at 194 k-points): 14 s on 16 vCPUs (AMD EPYC).", "Our DFT code, r²SCAN single point with band energies, 2 runs (8 atoms): 16 s (128 k-points, bands at 5 k-points) and 19 s (5×5×5 k-mesh, bands at 4 k-points) on 4 vCPUs (AMD EPYC).", "Our DFT code, HSE06 single point with band energies (8 atoms, 75 k-points, bands at 1 k-point): 1.7 min on 16 vCPUs (AMD EPYC).", "Our DFT code, r²SCAN DFPT Γ-point phonons, permittivity and Born charges with their ground state (8 atoms, 200 k-points, further k-points of its own for the field's response): 1.9 min on 16 vCPUs (AMD EPYC).", "pydefect, finite-size charge corrections, 15 runs: 2 to 4 s each on 4 vCPUs (AMD EPYC), summing to 45 s.", "Its runs, timed or not, include those on the perfect crystal, and the semilocal search for the defect's structures."]}}